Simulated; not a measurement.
{"material": "Ba on CdS(0001)", "family": "semiconductors under one contact", "design": {"semiconductor": "CdS", "face": "(0001)", "contact": "Ba"}, "name": "Ba on CdS(0001)", "semiconductor": "CdS", "semiconductor_face": "(0001)", "contact": "Ba", "contact_structure": "bcc", "contact_space_group": "Im-3m", "spin": "none, so any magnetic order is left out", "terminating_element": null, "segregated_element": null, "method": "Periodic cells of alternating semiconductor and contact, each with two interfaces and its own orientation of the contact, which takes the strain. The learned potential PET-MAD chose each cell's endings and arrangement. Our DFT code then relaxed all but the semiconductor's middle in r²SCAN (PAW, 480 eV). A barrier joins r²SCAN's Fermi level to the bulk's HSE06 band edges through the electrostatic potential in that middle, with spin–orbit coupling in the valence edge. It is the named face's, and the interface energy is the mean of that face's and the opposite one's. The interface energy is against the bulk semiconductor and the strained contact, whose strain energy is the learned potential's, at the chemical potentials given, which are in the middle of any range that is left free, and against the pure element for any added atoms. That with no reservoir has each cell at the potentials that favour it least, of those that the two crystals allow. A relaxation has settled once its forces are under 0.12 eV/Å and the next step promises under 0.03 eV, or once they are under 0.35 eV/Å and two steps have gained under 0.03 eV.", "check_against_measurements": {"summary": "The calculated electron barriers were compared with 84 published values, for cleanly laid metals and a few silicides on 16 semiconductors, and their difference between two semiconductors under one contact was 0.42 eV off (root mean square), or 0.38 eV without two partly finished cases. Diamond, SiC, GaN and ZnO were then set aside, as their barriers had been 0.6 to 1.2 eV off in separate checks of changing the contact, and on the other eleven it was 0.30 eV off, against 0.58 eV for predicting none, with barriers that were 0.16 eV too low on average, and nearly 0.4 eV on ZnS, ZnTe and CdTe. The difference between two contacts on one III–V crystal was worse than predicting none, and so was that between two nitrides or other such compounds on Si or Ge. On Ge, counting a later comparison, six of the seven contacts that were calculated under 0.35 eV measure 0.49 to 0.60. The ordered alloys, InAs, GaSb, AlSb, AlP, BP, BAs, BeTe, CdSe, the polar faces of CdS, compound contacts on any of these but Si and Ge, hole barriers, interface energies and the effect of changing the face are unchecked.", "properties": {"electron barrier": {"bar": "missed, with an error in a change of 0.42 eV, against a bar of 0.40 and 1.50 for predicting no change, once two partly finished cases are counted", "least_change_taken_as_resolved": "0.45 eV"}}, "failed": {"a barrier's change between two contacts on one III–V crystal": "an error in a change of 0.22 eV, against a bar of 0.40 and 0.17 for predicting no change", "a barrier's change between two nitrides or other such compounds on Si or Ge": "an error in a change of 0.36 eV, against a bar of 0.40 and 0.26 for predicting no change"}}, "notes": ["on this polar face the barrier is rough, as the potential's slope in the semiconductor's middle is followed in a straight line to the face", "every interface is clean and at 0 K; the search lets the outer 3 to 4 Å of each crystal mix, which for a reactive metal can take up most or all of the contact, as that may be only 11 Å thick", "the search is short and can miss the lowest arrangement, and the barriers have no image lowering or band bending", "the k-mesh is shifted to leave out the zone's centre, so states at a band's very edge aren't sampled; a negative barrier means that the Fermi level lies in the band, and its size is rough", "VASP supplied the band edges' small steps from the k-mesh to the true extrema, and the spin–orbit shift", "the search could add or remove outer atoms, so the element that meets the contact needn't be the one that usually ends this face"], "caution": "Some of these results are doubtful; see the notes after them.", "electron_barrier_eV": -0.33, "hole_barrier_eV": 2.49, "hse06_band_gap_eV": 2.16, "interface_energy_J_per_m2": -4.77, "interface_energy_with_no_reservoir_J_per_m2": -4.09, "values_are": "means over the cells", "cells_without_a_result": 0, "barrier_standard_error_eV": 0.17, "barrier_standard_error_is": "from these cells' scatter", "chemical_potentials_against_the_elements_eV": {"Cd": -0.81, "S": -0.81, "Ba": 0.0}, "cells": [{"contact_face": "(211)", "contact_strains_percent": [0.8, -5.0], "area_angstrom2": 60.2, "formula": "Ba15Cd28S35", "electron_barrier_eV": -0.16, "hole_barrier_eV": 2.32, "interface_energy_J_per_m2": -4.81, "rough_electron_barrier_at_the_opposite_face_eV": -0.27, "depth_of_the_deepest_atom_whose_bonding_differs_from_the_bulks_angstrom": 3.8, "k_mesh": [4, 4, 1], "largest_force_eV_per_angstrom": 0.101, "relaxation_settled": true, "thickest_mixed_layer_angstrom": 9.7, "contact_atoms": 15, "contact_atoms_over_3.6_angstrom_from_the_semiconductors": 0, "structure_from_the_learned_potential": {"lattice_angstrom": [[8.341, 0.0, 0.0], [-4.17, 7.223, 0.0], [0.666, 4.003, 37.523]], "species": ["S", "S", "S", "S", "Ba", "Ba", "Ba", "S", "Cd", "S", "Cd", "Cd", "Cd", "Ba", "S", "S", "S", "S", "Cd", "Cd", "Cd", "Cd", "S", "S", "S", "S", "Cd", "Cd", "Cd", "Cd", "S", "S", "S", "S", "Cd", "Cd", "Cd", "Cd", "S", "S", "S", "S", "Cd", "Cd", "Cd", "Cd", "S", "S", "S", "S", "Cd", "Cd", "Cd", "Cd", "Cd", "Cd", "S", "S", "S", "Ba", "Cd", "Cd", "Ba", "S", "S", "Ba", "Ba", "Ba", "S", "S", "S", "S", "Ba", "Ba", "Ba", "Ba", "Ba", "Ba"], "cartesian_positions_angstrom": [[1.058, 3.123, -17.711], [3.192, 0.228, -16.07], [-1.88, 1.734, -15.968], [4.356, 5.457, -16.14], [-1.53, 4.548, -14.813], [0.898, 1.788, -14.818], [4.988, 0.826, -13.536], [1.319, 5.027, -13.838], [3.785, 5.515, -13.412], [-1.055, 2.408, -12.376], [-3.527, 7.474, -11.64], [5.006, 3.613, -11.46], [2.813, 1.888, -11.011], [0.26, 4.688, -10.898], [6.272, 3.73, -8.958], [2.075, 3.513, -8.807], [-4.198, 7.193, -9.044], [0.038, 7.232, -9.03], [-0.086, 2.297, -8.012], [2.132, 6.039, -8.001], [4.294, 2.391, -8.002], [-2.099, 6.143, -8.02], [2.085, 6.019, -5.5], [4.17, 2.408, -5.5], [-2.085, 6.019, -5.5], [0.0, 2.408, -5.5], [0.0, 0.0, -4.666], [-2.085, 3.612, -4.666], [4.17, 0.0, -4.666], [2.085, 3.612, -4.666], [0.0, 0.0, -2.112], [-2.085, 3.612, -2.112], [4.17, 0.0, -2.112], [2.085, 3.612, -2.112], [2.085, 6.019, -1.277], [4.17, 2.408, -1.277], [-2.085, 6.019, -1.277], [0.0, 2.408, -1.277], [2.085, 6.019, 1.277], [4.17, 2.408, 1.277], [-2.085, 6.019, 1.277], [0.0, 2.408, 1.277], [0.0, 0.0, 2.112], [-2.085, 3.612, 2.112], [4.17, 0.0, 2.112], [2.085, 3.612, 2.112], [0.0, 0.0, 4.666], [-2.085, 3.612, 4.666], [4.17, 0.0, 4.666], [2.085, 3.612, 4.666], [2.085, 6.019, 5.5], [4.17, 2.408, 5.5], [-2.085, 6.019, 5.5], [0.0, 2.408, 5.5], [-0.398, 0.808, 7.706], [4.142, 0.272, 9.364], [-2.266, 6.605, 8.023], [2.062, 6.048, 8.06], [4.681, 2.728, 8.106], [-0.498, 4.226, 8.417], [3.391, 4.342, 9.512], [6.271, 1.789, 10.212], [1.232, 0.617, 10.775], [1.286, 3.677, 11.025], [4.369, 5.245, 11.765], [-1.2, 4.182, 12.593], [1.566, 6.603, 12.641], [3.27, 2.983, 13.434], [-1.413, 7.164, 13.944], [0.932, 4.363, 15.031], [6.092, 1.98, 14.536], [3.803, 5.944, 16.963], [-1.995, 4.609, 16.144], [0.57, 1.262, 15.621], [2.093, 4.046, 18.972], [5.13, 0.086, 16.839], [-1.907, 2.842, 20.551], [0.682, -0.423, 19.841]]}, "structure_relaxed_in_r2scan": {"lattice_angstrom": [[8.341, 0.0, 0.0], [-4.17, 7.223, 0.0], [0.682, 4.057, 37.637]], "species": ["S", "S", "S", "S", "Ba", "Ba", "Ba", "S", "Cd", "S", "Cd", "Cd", "Cd", "Ba", "S", "S", "S", "S", "Cd", "Cd", "Cd", "Cd", "S", "S", "S", "S", "Cd", "Cd", "Cd", "Cd", "S", "S", "S", "S", "Cd", "Cd", "Cd", "Cd", "S", "S", "S", "S", "Cd", "Cd", "Cd", "Cd", "S", "S", "S", "S", "Cd", "Cd", "Cd", "Cd", "Cd", "Cd", "S", "S", "S", "Ba", "Cd", "Cd", "Ba", "S", "S", "Ba", "Ba", "Ba", "S", "S", "S", "S", "Ba", "Ba", "Ba", "Ba", "Ba", "Ba"], "cartesian_positions_angstrom": [[1.063, 3.171, -17.764], [3.195, 0.268, -16.08], [-1.781, 1.725, -16.104], [4.336, 5.418, -16.184], [-1.536, 4.558, -14.865], [0.943, 1.85, -14.768], [5.105, 0.825, -13.638], [1.311, 5.016, -13.861], [3.805, 5.446, -13.356], [-1.078, 2.509, -12.404], [-3.612, 7.524, -11.656], [4.97, 3.555, -11.504], [2.854, 1.781, -11.064], [0.295, 4.694, -10.934], [6.256, 3.716, -8.978], [2.072, 3.54, -8.786], [-4.209, 7.205, -9.022], [0.02, 7.216, -8.998], [-0.079, 2.324, -8.034], [2.119, 6.034, -8.014], [4.268, 2.393, -8.038], [-2.117, 6.119, -8.041], [2.085, 6.019, -5.5], [4.17, 2.408, -5.5], [-2.085, 6.019, -5.5], [0.0, 2.408, -5.5], [0.0, 0.0, -4.666], [-2.085, 3.612, -4.666], [4.17, 0.0, -4.666], [2.085, 3.612, -4.666], [0.0, 0.0, -2.112], [-2.085, 3.612, -2.112], [4.17, 0.0, -2.112], [2.085, 3.612, -2.112], [2.085, 6.019, -1.277], [4.17, 2.408, -1.277], [-2.085, 6.019, -1.277], [0.0, 2.408, -1.277], [2.085, 6.019, 1.277], [4.17, 2.408, 1.277], [-2.085, 6.019, 1.277], [0.0, 2.408, 1.277], [0.0, 0.0, 2.112], [-2.085, 3.612, 2.112], [4.17, 0.0, 2.112], [2.085, 3.612, 2.112], [0.0, 0.0, 4.666], [-2.085, 3.612, 4.666], [4.17, 0.0, 4.666], [2.085, 3.612, 4.666], [2.085, 6.019, 5.5], [4.17, 2.408, 5.5], [-2.085, 6.019, 5.5], [0.0, 2.408, 5.5], [-0.384, 0.839, 7.788], [4.176, 0.267, 9.228], [-2.243, 6.616, 8.016], [2.02, 6.014, 8.026], [4.656, 2.719, 8.083], [-0.524, 4.209, 8.462], [3.364, 4.349, 9.499], [6.315, 1.698, 10.15], [1.338, 0.589, 10.835], [1.289, 3.642, 11.043], [4.355, 5.233, 11.732], [-1.213, 4.142, 12.585], [1.552, 6.612, 12.634], [3.272, 3.002, 13.486], [-1.47, 7.18, 13.927], [0.92, 4.388, 14.946], [6.109, 1.939, 14.542], [3.838, 5.894, 17.011], [-1.993, 4.606, 16.124], [0.557, 1.296, 15.682], [1.874, 4.217, 19.248], [5.243, -0.056, 16.847], [-1.92, 2.882, 20.63], [0.711, -0.388, 19.874]]}}, {"contact_face": "(100)", "contact_strains_percent": [0.8, -3.0], "area_angstrom2": 75.3, "formula": "Ba18Cd35S42", "electron_barrier_eV": -0.5, "hole_barrier_eV": 2.66, "interface_energy_J_per_m2": -4.74, "rough_electron_barrier_at_the_opposite_face_eV": -0.21, "depth_of_the_deepest_atom_whose_bonding_differs_from_the_bulks_angstrom": 7.6, "k_mesh": [4, 4, 1], "largest_force_eV_per_angstrom": 0.092, "relaxation_settled": true, "thickest_mixed_layer_angstrom": 7.4, "contact_atoms": 18, "contact_atoms_over_3.6_angstrom_from_the_semiconductors": 0, "structure_from_the_learned_potential": {"lattice_angstrom": [[0.0, 7.223, 0.0], [-10.426, -3.612, 0.0], [-1.966, -3.777, 38.4]], "species": ["S", "S", "S", "S", "Ba", "Ba", "Ba", "Cd", "Cd", "Cd", "Cd", "S", "S", "Cd", "Ba", "Ba", "Ba", "S", "S", "S", "S", "S", "Cd", "Cd", "Cd", "Cd", "Cd", "S", "S", "S", "S", "S", "Cd", "Cd", "Cd", "Cd", "Cd", "S", "S", "S", "S", "S", "Cd", "Cd", "Cd", "Cd", "Cd", "S", "S", "S", "S", "S", "Cd", "Cd", "Cd", "Cd", "Cd", "S", "S", "S", "S", "S", "Cd", "Cd", "Cd", "Cd", "Cd", "Cd", "Cd", "S", "S", "S", "S", "Cd", "Cd", "Cd", "Ba", "Ba", "Ba", "S", "S", "S", "S", "S", "Ba", "Ba", "Ba", "S", "Ba", "Ba", "Ba", "S", "Ba", "Ba", "Ba"], "cartesian_positions_angstrom": [[-5.492, 0.405, -18.399], [-1.735, 4.458, -18.425], [-8.888, 3.99, -18.384], [-1.97, 1.003, -15.606], [-4.904, 0.517, -15.363], [-9.391, -3.08, -15.19], [-1.759, 4.076, -15.234], [-8.571, 0.645, -15.027], [-5.609, 4.208, -14.642], [-7.15, -0.903, -13.056], [-6.821, 2.153, -12.996], [-10.126, -1.062, -13.061], [-2.155, 5.728, -12.684], [-8.121, 4.181, -11.326], [-1.963, 1.192, -11.394], [-10.121, 1.181, -11.115], [-4.502, 4.861, -11.071], [-2.097, 3.576, -9.102], [-4.123, -0.003, -9.062], [-0.044, 0.012, -9.04], [-8.358, 0.017, -8.897], [-6.237, 3.656, -8.842], [-8.314, 2.42, -8.003], [-2.101, 5.997, -8.007], [-6.278, -1.127, -7.999], [-4.196, 2.36, -8.005], [-10.396, -1.223, -7.998], [-10.426, -1.204, -5.5], [-6.256, -1.204, -5.5], [-8.341, 2.408, -5.5], [-2.085, 6.019, -5.5], [-4.17, 2.408, -5.5], [-8.341, 0.0, -4.666], [-4.17, 0.0, -4.666], [-6.256, 3.612, -4.666], [0.0, 0.0, -4.666], [-2.085, 3.612, -4.666], [-8.341, 0.0, -2.112], [-4.17, 0.0, -2.112], [-6.256, 3.612, -2.112], [0.0, 0.0, -2.112], [-2.085, 3.612, -2.112], [-10.426, -1.204, -1.277], [-6.256, -1.204, -1.277], [-8.341, 2.408, -1.277], [-2.085, 6.019, -1.277], [-4.17, 2.408, -1.277], [-10.426, -1.204, 1.277], [-6.256, -1.204, 1.277], [-8.341, 2.408, 1.277], [-2.085, 6.019, 1.277], [-4.17, 2.408, 1.277], [-8.341, 0.0, 2.112], [-4.17, 0.0, 2.112], [-6.256, 3.612, 2.112], [0.0, 0.0, 2.112], [-2.085, 3.612, 2.112], [-8.341, 0.0, 4.666], [-4.17, 0.0, 4.666], [-6.256, 3.612, 4.666], [0.0, 0.0, 4.666], [-2.085, 3.612, 4.666], [-10.426, -1.204, 5.5], [-6.256, -1.204, 5.5], [-8.341, 2.408, 5.5], [-2.085, 6.019, 5.5], [-4.17, 2.408, 5.5], [-4.198, 0.49, 7.51], [-5.552, 2.877, 8.292], [-10.257, -0.868, 8.041], [-8.294, 2.655, 8.078], [-5.941, -1.343, 8.086], [-2.224, 6.155, 8.15], [-7.951, 0.142, 8.47], [-0.185, 0.348, 8.553], [-4.042, 4.187, 10.278], [-0.337, 4.432, 10.702], [-3.703, 0.493, 10.882], [-7.707, 4.393, 10.805], [-7.664, 0.312, 11.054], [-0.416, 0.419, 11.201], [-3.868, 0.775, 13.911], [-7.371, 3.987, 13.909], [-0.524, 4.407, 13.898], [-3.886, 4.042, 13.888], [-7.458, 0.775, 13.951], [-0.434, 0.402, 14.219], [-3.971, 4.361, 16.878], [-0.434, 4.122, 16.932], [-7.176, 4.297, 16.976], [-4.192, 0.38, 16.975], [-7.385, 0.337, 17.038], [-3.776, 3.872, 19.907], [-0.458, 0.612, 19.652], [-7.599, 0.622, 20.076]]}, "structure_relaxed_in_r2scan": {"lattice_angstrom": [[0.0, 7.223, 0.0], [-10.426, -3.612, 0.0], [-1.96, -3.721, 38.611]], "species": ["S", "S", "S", "S", "Ba", "Ba", "Ba", "Cd", "Cd", "Cd", "Cd", "S", "S", "Cd", "Ba", "Ba", "Ba", "S", "S", "S", "S", "S", "Cd", "Cd", "Cd", "Cd", "Cd", "S", "S", "S", "S", "S", "Cd", "Cd", "Cd", "Cd", "Cd", "S", "S", "S", "S", "S", "Cd", "Cd", "Cd", "Cd", "Cd", "S", "S", "S", "S", "S", "Cd", "Cd", "Cd", "Cd", "Cd", "S", "S", "S", "S", "S", "Cd", "Cd", "Cd", "Cd", "Cd", "Cd", "Cd", "S", "S", "S", "S", "Cd", "Cd", "Cd", "Ba", "Ba", "Ba", "S", "S", "S", "S", "S", "Ba", "Ba", "Ba", "S", "Ba", "Ba", "Ba", "S", "Ba", "Ba", "Ba"], "cartesian_positions_angstrom": [[-5.486, 0.422, -18.454], [-1.837, 4.509, -18.459], [-8.889, 4.085, -18.459], [-1.939, 1.026, -15.634], [-4.863, 0.492, -15.388], [-9.355, -3.003, -15.28], [-1.755, 4.083, -15.281], [-8.524, 0.733, -14.969], [-5.743, 4.041, -14.607], [-7.106, -0.841, -13.064], [-6.437, 1.925, -12.731], [-10.022, -1.082, -13.025], [-2.176, 5.698, -12.709], [-8.067, 4.049, -11.703], [-2.043, 1.239, -11.626], [-10.116, 1.203, -11.124], [-4.52, 4.871, -11.081], [-2.101, 3.578, -9.107], [-4.124, 0.009, -9.035], [-0.051, 0.017, -9.054], [-8.362, 0.028, -8.874], [-6.258, 3.664, -8.837], [-8.348, 2.447, -8.043], [-2.09, 6.013, -8.047], [-6.267, -1.122, -8.031], [-4.194, 2.382, -8.043], [-10.416, -1.224, -8.04], [-10.426, -1.204, -5.5], [-6.256, -1.204, -5.5], [-8.341, 2.408, -5.5], [-2.085, 6.019, -5.5], [-4.17, 2.408, -5.5], [-8.341, 0.0, -4.666], [-4.17, 0.0, -4.666], [-6.256, 3.612, -4.666], [0.0, 0.0, -4.666], [-2.085, 3.612, -4.666], [-8.341, 0.0, -2.112], [-4.17, 0.0, -2.112], [-6.256, 3.612, -2.112], [0.0, 0.0, -2.112], [-2.085, 3.612, -2.112], [-10.426, -1.204, -1.277], [-6.256, -1.204, -1.277], [-8.341, 2.408, -1.277], [-2.085, 6.019, -1.277], [-4.17, 2.408, -1.277], [-10.426, -1.204, 1.277], [-6.256, -1.204, 1.277], [-8.341, 2.408, 1.277], [-2.085, 6.019, 1.277], [-4.17, 2.408, 1.277], [-8.341, 0.0, 2.112], [-4.17, 0.0, 2.112], [-6.256, 3.612, 2.112], [0.0, 0.0, 2.112], [-2.085, 3.612, 2.112], [-8.341, 0.0, 4.666], [-4.17, 0.0, 4.666], [-6.256, 3.612, 4.666], [0.0, 0.0, 4.666], [-2.085, 3.612, 4.666], [-10.426, -1.204, 5.5], [-6.256, -1.204, 5.5], [-8.341, 2.408, 5.5], [-2.085, 6.019, 5.5], [-4.17, 2.408, 5.5], [-4.191, 0.534, 7.511], [-5.555, 2.847, 8.452], [-10.261, -0.89, 8.022], [-8.298, 2.622, 8.054], [-5.932, -1.341, 8.071], [-2.241, 6.166, 8.109], [-7.953, 0.116, 8.532], [-0.169, 0.303, 8.522], [-4.052, 4.223, 10.377], [-0.356, 4.383, 10.737], [-3.698, 0.503, 10.919], [-7.712, 4.365, 10.857], [-7.688, 0.292, 11.088], [-0.443, 0.407, 11.12], [-3.863, 0.813, 13.955], [-7.397, 3.978, 13.954], [-0.527, 4.344, 13.936], [-3.853, 4.042, 14.001], [-7.466, 0.783, 14.02], [-0.466, 0.442, 14.11], [-3.989, 4.415, 16.987], [-0.423, 4.168, 17.045], [-7.254, 4.341, 17.083], [-4.107, 0.402, 17.107], [-7.382, 0.358, 17.124], [-3.788, 3.958, 20.046], [-0.398, 0.67, 20.108], [-7.609, 0.706, 20.2]]}}], "notes_on_the_results": {"notes": ["in cells 1 and 2 the two interfaces together are rich in the semiconductor's anions, as the search could choose among a face's endings and add atoms; a real contact with fewer to draw on could have another barrier", "in cells 1 and 2 none of the contact's atoms is clear of the semiconductor's, so the Fermi level is the reacted layer's, which needn't be a metal", "at electron barriers under 0.18 eV the Fermi level is inside r²SCAN's own conduction band, whose electrons may hold the barrier up", "in all of its cells the two crystals have mixed, so the interface isn't abrupt: the barrier there is that of the mixed layer found, and not of the contact's own crystal and face, and the interface energy includes the heat of that reaction, as far as this thin cell and short search let it go", "the search could add or remove atoms at the chemical potentials given, as if from a reservoir, and the interface energy includes what that gained; had the two crystals been their only source, with pure elements left over, the same cells would give −4.09 J/m², or less if those elements reacted in turn", "in cell 1 the thin contact has sheared, changed its structure or lost its order, as most atoms in its middle have left its crystal's sites, and the interface energy includes what that gained", "the calculated gap is 0.2 to 0.4 eV narrower than the measured one"]}, "run_times": ["structure search with the learned potential PET-MAD, 3 runs (78 to 117 atoms): 483 to 648 s each on 16 vCPUs (AMD EPYC).", "r²SCAN relaxation in our DFT code, 2 runs (78 to 95 atoms): 52 to 129 s each on 16 vCPUs (AMD EPYC).", "r²SCAN single point in our DFT code (78 atoms): 277 s on 16 vCPUs (AMD EPYC).", "r²SCAN single point in our DFT code (95 atoms): 139 s on 16 vCPUs (AMD EPYC)."]}